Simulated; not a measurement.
{"formula": "Zn7P10", "space_group": "Fdd2", "property": "point defect", "of": {"defect": "As on P's site", "site": ["P", "16b", 0.0798, 0.2482, 0.2149]}, "method": {"name": "HSE06 supercell at one k-point, with the atoms held where r²SCAN left them after a search in PBEsol, and corrected for its size", "program": "VASP 6.6.1, with our DFT code for the band gap and the permittivities, and pydefect 0.10.1 for the correction"}, "notes": ["VASP then ran HSE06 on one of the defect's structures and on the perfect cell, with the atoms held. Those are the states that were stable in r²SCAN or might become so, and the hybrid hasn't tested any other charge. The valence-band top is the perfect cell's highest level, moved by r²SCAN's step from its k-point to the true top, and the gap of 2.1 eV is HSE06's by our DFT code.", "An electron that might trap itself beside it wasn't sought. Only the nearest neighbours are listed, so longer bonds may be left out.", "The remaining notes are on the crystal's structure and ground state.", "The gap in r²SCAN is typically 20 to 30% too narrow, by our tests."], "values": {"host_band_gap_eV": 2.12, "stable_charges": [0], "transition_levels": []}, "structure": {"cell": {"a": 21.507, "b": 26.074, "c": 4.36}, "sites": [["Zn", "8a", 0, 0, 0], ["Zn", "16b", 0.0002, 0.2019, 0.4709], ["Zn", "16b", 0.1117, 0.2896, 0.6666], ["Zn", "16b", 0.1204, 0.4226, 0.2698], ["P", "16b", 0.036, 0.1376, 0.821], ["P", "16b", 0.0416, 0.0611, 0.6375], ["P", "16b", 0.0439, 0.4402, 0.8615], ["P", "16b", 0.0497, 0.3696, 0.5967], ["P", "16b", 0.0798, 0.2482, 0.2149]], "relaxed_in": "r²SCAN", "starting_structure": "a calculated one from the Materials Cloud three-dimensional crystals database, as copied in the data set Massive Atomic Diversity"}, "ground_state": {"method": "r²SCAN", "program": "our DFT code", "energy_above_hull_meV_per_atom": 71, "magnetic_order": "none"}, "notes_on_the_results": {"notes": ["Charges from +2 to −2 were calculated, in a supercell of 102 atoms whose images lie 12.6 Å apart. There, at one mean-value k-point, away from Γ, VASP relaxed 17 defect structures with PBEsol, and then, with r²SCAN, the best at each charge that the defect held. A relaxation stops, often at its first step in the second functional, once it is predicted to gain under 4 meV more in the first or 8 meV in the second, and that gain is counted. One that runs out of steps may have up to 50 meV left. The size correction (after Kumagai and Oba) uses a static permittivity of 18 to 20 by axis. Of three sites it is on the one that is lowest at a charge of 0, by 0.18 and 0.22 eV in PBEsol. Its other charges were started only there, and on another site its levels may differ. Of the five sites that P has, only three were calculated.", "The defect is neutral at every Fermi level, with no level found in the gap. No positive state was found to be stable in the gap. No negative state was found to be stable in the gap.", "Counting from the valence-band top, the study from r²SCAN's energies, in the same gap, has no level in the gap.", "At a charge of 0, it has 5 Zn at 2.43 to 2.75 Å, where P had 5 Zn at 2.35 to 2.71 Å."], "on_the_method": {"known_error": "This sort of defect wasn't checked systematically, but donors' levels deeper than 0.1 eV were 0.3 eV from measured ones on average, and anion vacancies' 0.5 eV."}}, "run_times": {"this_property": ["Our DFT code, r²SCAN single point (34 atoms, 24 k-points): 27 s on 4 vCPUs (AMD EPYC).", "Our DFT code, HSE06 single point with band energies (34 atoms, 24 k-points, bands at 4 k-points): 5.6 min on 32 vCPUs (AMD EPYC).", "Our DFT code, r²SCAN single point with band energies (34 atoms, 40 k-points, bands at 4 k-points): 17 s on 16 vCPUs (AMD EPYC).", "Our DFT code, r²SCAN DFPT Γ-point phonons, permittivity and Born charges with their ground state (34 atoms, 36 k-points, 243-point k-mesh for the density and further k-points of its own for the field's response): 6.6 min on 16 vCPUs (AMD EPYC).", "pydefect, finite-size charge corrections, 12 runs: 2 to 3 s each on 4 vCPUs (AMD EPYC), summing to 30 s.", "Its runs, timed or not, include those on the perfect crystal, and the semilocal search for the defect's structures."]}}